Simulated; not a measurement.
{"formula": "Y3As2P", "space_group": "P-3m1", "property": "plasma frequency and Fermi velocity", "method": {"name": "r²SCAN", "program": "The DFT code and BoltzTraP2 26.3.1", "known_error": "In our tests on 28 metals, its plasma frequencies missed the measured ones by 13% in the median and were mostly too high, most of all in the magnets Fe and FeSn, at 1.7 and 2.6 times the measured."}, "notes": ["BoltzTraP2 interpolated the bands from 183 irreducible k-points. The sums over the Fermi surface are at 300 K, without spin–orbit coupling. The plasma frequency is Drude's, unscreened. All electrons are taken to have one mean free path λ, which isn't calculated. Correlations that make electrons heavier are left out."], "values": {"plasma_frequency_eV": 1.73, "rms_fermi_velocity_1e5_m_per_s": 5.93, "resistivity_times_mean_free_path_1e-16_ohm_m2": 99.2, "lowest_plasma_frequency_eV": 1.72, "highest_plasma_frequency_eV": 1.74, "resistivity_times_mean_free_path_along_best_axis_1e-16_ohm_m2": 98.5, "resistivity_times_mean_free_path_along_worst_axis_1e-16_ohm_m2": 101}, "structure": {"cell": {"a": 4.084, "c": 10.012}, "sites": [["Y", "1a", 0, 0, 0], ["Y", "2d", "1/3", "2/3", 0.3384], ["As", "2d", "1/3", "2/3", 0.8311], ["P", "1b", 0, 0, 0.5]], "relaxed_in": "r²SCAN", "starting_structure": "a calculated one from the Open Quantum Materials Database"}, "ground_state": {"method": "r²SCAN", "program": "dft", "energy_above_hull_meV_per_atom": 3, "magnetic_order": "none"}, "notes_on_the_results": {"notes": ["The plasma frequency is 1.74 eV in the ab plane and 1.72 along c, with a root mean square of 1.73. On their own k-mesh, these sums have 0.079 states per eV and atom at the Fermi level.", "The resistivity times λ is 98.5 × 10⁻¹⁶ Ω m² in the ab plane and 101 along c, with a harmonic mean of 99.2."]}, "run_times": {"this_property": ["r²SCAN single point with band energies, 2 runs (6 atoms, 400 k-points): 12 s (bands at 69 k-points) and 13 s (bands at 183 k-points) on 4 vCPUs (AMD EPYC).", "r²SCAN single point with band energies (6 atoms, 400 k-points, bands at 320 k-points): 9 s on 16 vCPUs (AMD EPYC).", "BoltzTraP2, band interpolation and Boltzmann transport, 2 runs (6 atoms, 4 bands): 4 s (69 irreducible k-points) and 4 s (183 irreducible k-points) on 4 vCPUs (Intel Xeon).", "Together these used 4.6 vCPU-minutes."]}}